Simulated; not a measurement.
{"formula": "Ti4GeSi3", "space_group": "P2_1/m", "property": "core-level shift in X-ray photoemission", "of": {"line": "Ge 3d", "reference": "germanium, in space group 227"}, "method": {"name": "r²SCAN without spin–orbit coupling, with a core electron lifted to the Fermi level on one atom in a supercell of 64 atoms, and the valence electrons relaxed (ΔSCF). Our own script subtracts the reference crystal's result", "program": "VASP 6.6.1, with our DFT code and pydefect 0.10.1 for a charged supercell's images", "known_error": "In our tests on 43 lines of metals it missed the measured shifts by 0.3 eV on average, and Pd's and Pt's in intermetallics were about 0.6 too high."}, "notes": ["The reference is counted from its valence band's top, so the shift is higher than it would be from its Fermi level, by up to its gap. The reference's hole is corrected for its periodic images, and that is subtracted with it.", "A positive shift is a higher binding energy than the reference's. The initial-state part is from the level's depth in the ground state, and the screening part is positive where the hole is screened less well than in the reference. Satellites, vibrations and surfaces are left out.", "The level's depth is from the crystal's own cell, and the screening part from two runs of the supercell with the same settings, with the hole and without. There the hole's atom is a species of its own, and the others may have softer PAW files.", "The reference was calculated at its measured structure."], "values": {"binding_energy_from_the_fermi_level_eV": 28.7, "binding_energy_shift_eV": -0.66, "initial_state_part_eV": -0.43, "screening_part_eV": -0.23, "counted_from": "the Fermi level", "reference_counted_from": "the valence band's top"}, "structure": {"cell": {"a": 5.018, "b": 3.649, "c": 13.133, "beta": 90.07}, "sites": [["Ti", "2e", 0.1252, 0.25, 0.0842], ["Ti", "2e", 0.1288, 0.25, 0.5871], ["Ti", "2e", 0.3662, 0.25, 0.8399], ["Ti", "2e", 0.3715, 0.25, 0.3413], ["Ge", "2e", 0.847, 0.25, 0.7737], ["Si", "2e", 0.6423, 0.25, 0.0223], ["Si", "2e", 0.6446, 0.25, 0.5214], ["Si", "2e", 0.8465, 0.25, 0.2735]], "relaxed_in": "r²SCAN", "starting_structure": "an ordered model of a disordered alloy, made by putting other elements into a structure from the Materials Project or the Crystallography Open Database and relaxing it with the learned potential PET-OMat"}, "ground_state": {"method": "r²SCAN", "program": "our DFT code", "energy_above_hull_meV_per_atom": 14, "magnetic_order": "none"}, "run_times": {"this_property": ["Our DFT code, r²SCAN DFPT permittivity and Born charges with their ground state (2 atoms, 9×9×9 k-mesh, further k-points of its own for the field's response): 6 s on 4 vCPUs (AMD EPYC).", "pydefect, image-charge correction: 3 s on 4 vCPUs (AMD EPYC).", "Its runs, timed or not, include those on its reference."]}}